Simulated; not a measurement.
{"formula": "La2Ni3AlSn4", "space_group": "P-4m2", "property": "electric field gradients and quadrupole couplings", "method": {"name": "r²SCAN", "program": "our DFT code", "known_error": "In our tests on 74 crystals, 83 quadrupole couplings of various elements lay typically 10% from the measured ones, and within 25% four times in five, though small ones can be far off."}, "notes": ["The gradients are for atoms at rest. Vzz is the tensor's principal value of largest size. A coupling is the size of eQVzz/h, for the isotope's tabulated quadrupole moment Q (Stone, IAEA, INDC(NDS)-0833, 2021). A site's number counts its element's sites in the structure's order.", "Spin–orbit coupling is left out, which can move the gradients at and beside Sn. In our tests it moved some heavy elements' by next to nothing, and Bi's in Bi₂Se₃ by over half."], "caution": "Some of these results are doubtful; see the notes after them.", "values": {"sites": {"La": {"Vzz_1e21_V_per_m2": 5.54, "asymmetry": 0.49, "isotope": "139La", "quadrupole_coupling_size_MHz": 27.6, "highest_NQR_line_MHz": 5.77}, "Ni1": {"Vzz_1e21_V_per_m2": -1.25, "asymmetry": 0.0, "isotope": "61Ni", "quadrupole_coupling_size_MHz": 4.88, "highest_NQR_line_MHz": 2.44}, "Ni2": {"Vzz_1e21_V_per_m2": -1.41, "asymmetry": 0.11, "isotope": "61Ni", "quadrupole_coupling_size_MHz": 5.53, "highest_NQR_line_MHz": 2.77}, "Al": {"Vzz_1e21_V_per_m2": -1.47, "asymmetry": 0.0, "Vzz_axis": "along c", "isotope": "27Al", "quadrupole_coupling_size_MHz": 5.22, "highest_NQR_line_MHz": 1.57}, "Sn1": {"Vzz_1e21_V_per_m2": -14.4, "asymmetry": 0.0}, "Sn2": {"Vzz_1e21_V_per_m2": -14.7, "asymmetry": 0.0}, "Sn3": {"Vzz_1e21_V_per_m2": 4.59, "asymmetry": 0.23}}}, "structure": {"cell": {"a": 4.418, "c": 10.777}, "sites": [["La", "2g", 0, 0.5, 0.2554], ["Ni", "1a", 0, 0, 0], ["Ni", "2g", 0, 0.5, 0.6227], ["Al", "1b", 0.5, 0.5, 0], ["Sn", "1c", 0.5, 0.5, 0.5], ["Sn", "1d", 0, 0, 0.5], ["Sn", "2g", 0, 0.5, 0.8569]], "relaxed_in": "r²SCAN", "starting_structure": "a guess, made by putting other elements into a known structure and scaling its cell"}, "ground_state": {"method": "r²SCAN", "program": "our DFT code", "energy_above_hull_meV_per_atom": 126, "magnetic_order": "none"}, "notes_on_the_results": {"notes": ["By Löwdin's projections, Al's p orbital along the axis of Vzz holds 0.78 electrons, and the two across it 0.74 each on average. These counts move charge from anions to cations, so they compare only between sites with like neighbours, and to about 0.03 electron. In our tests an imbalance of under 0.2 electron followed the gradient poorly.", "The gradient at Ni1 and Ni2 is less sure than the known error says. In our repeats of gradients over 0.3 × 10²¹ V/m² that passed our other checks, our DFT code's and VASP's sizes differed by over a quarter at 17 of 48 sites of Ni and 12 of 44 of Ir, against 4% of all others.", "At La, Ni1, Ni2, Sn1, Sn2 and Sn3, a coarser mesh of k-points may change the gradient by up to a quarter, or by 0.04 × 10²¹ V/m² where it is small."]}, "run_times": {"this_property": ["Our DFT code, r²SCAN single point with electric field gradients (10 atoms, 1,960 k-points): 42 s on 16 vCPUs (AMD EPYC).", "Our DFT code, r²SCAN single point with electric field gradients (10 atoms, 864 k-points): 69 s on 4 vCPUs (AMD EPYC).", "Our DFT code, r²SCAN single point (10 atoms, 432 k-points): 48 s on 4 vCPUs (AMD EPYC).", "Together these used 19 vCPU-minutes."]}}